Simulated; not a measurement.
{"property": "XPS core-level shifts at a defect", "host": "monoclinic HfO₂", "formula": "HfO2", "space_group": "P2_1/c", "defect": "Nb on a site of Hf next to Sc on a site of Hf", "symbol": "Nb_Hf–Sc_Hf(0)", "charge": 0, "series": ["Core-level shifts of Nb in monoclinic HfO₂", "Core-level shifts of Sc in monoclinic HfO₂", "Core-level shifts of the host's atoms around a guest on a site of Hf next to Sc on a site of Hf in monoclinic HfO₂"], "method": "Every value is calculated by DFT, and not measured, in the plane-wave PAW program VASP 6.6.1. The cell has 144 sites, on a lattice from r²SCAN in our DFT code, with one mean-value k-point, a cutoff of 410 eV and the PAW files Hf_sv_GW, Nb_sv, O and Sc_sv. The start is the lowest state of this charge in an earlier search of many sites, shapes and spins, in r²SCAN and HSE06. Its relaxation is in the meta-GGA r²SCAN, as a closed shell. That state's bonds, charges and core levels are used to choose at most three atoms, within 5.5 Å of the defect. On that structure, r²SCAN, the screened hybrid HSE06 and the GGA PBEsol give each one's binding energy as the difference of two total energies (ΔSCF), without and with a whole core hole. Its electron leaves the cell, the valence electrons relax, and the atoms and the other core electrons are held. The hole has no spin, and there is no spin–orbit coupling. Such an energy holds a constant of the PAW file, so only its shift is given, from a reference in the same supercell. Our own code aligns each cell with the perfect one by its far atoms' core levels, and takes out the potential of a charged defect's images, as Kumagai and Oba's point charges (Phys. Rev. B 89, 195205) in the crystal's calculated static permittivity. Bader charges are from critic2, with the smooth valence density summed in the whole density's basins, so they can differ from all-electron ones. The warm-ups start from neutral atoms' density, which in a charged cell draws a harmless warning from VASP's mixer (BRMIX).", "definitions": "A positive shift is to a higher binding energy. It's that between two peaks of one sample, with one Fermi level, in the limit of few defects. A defect that moves the Fermi level also moves all the peaks together, which isn't counted. A charged defect's own potential is counted, with no screening by free carriers or by a nearby defect of the other sign. The initial-state part is from the Kohn–Sham core level in the ground state, and the screening part is the rest, which is negative where the electrons screen the hole better than at the reference. The final state is the one that an SCF with a closed shell reached, and there are no satellites, widths or intensities. Few atoms lie beside a dilute defect, so a shift doesn't show that its peak could be seen. A small v is a vacancy.", "lab_check": "This method missed its lab check, whose mark was a mean miss of 25%. On 36 shifts of a host's atom with one or two known bonds changed, r²SCAN's mean miss was 0.63 eV, or 56% of the measured shifts' mean size (59% in HSE06 and 52% in PBEsol). Of the 34 that were measured at 0.3 eV or more, it gave 33 the right sign and 1 almost no shift, but it gave the smaller shift of Si–H in silicon the wrong sign. All are lines of O, C, Si, Ge or As, so no metal's line was checked, and none was measured at a lone defect in a bulk crystal. They are of the same bond at a surface, at an interface or in a film, where its strain, screening and charge differ. Our shift was too large in 13 of the 14 where our defect was charged (mostly O–H), and too small in 15 of the 22 where it was neutral. On 6 shifts between two forms of a guest, mostly in heavily doped or implanted samples, r²SCAN's mean miss was 2.55 eV (89%), with every sign right. Most of that miss is from two shifts in SiO₂ between forms of opposite charge, which it made about 2.5 times too large.", "known_error": "In our tests in r²SCAN, a cell about twice as large moved 35 shifts at 16 charged defects by a mean 0.02 eV (1.5% of their mean size) and at most 0.08, and 12 shifts at 6 neutral ones by a mean 0.04 eV (6%) and at most 0.15, at a deep defect in silicon. A cutoff of 600 eV with harder PAW files for the light elements moved 20 shifts by a mean 0.01 eV (0.7%). Like atoms' core levels in the perfect cells differ by up to 0.04 eV, and mostly by under 0.01, so a shift of under 0.1 eV means little. Searching 61 defects again, with three times the random moves, found a lower state at 7 of their 183 stable charges (4%).", "lines": [{"line": "Nb 3d", "atom": "Nb1", "which": "the defect's own Nb", "neighbours_in_r²SCAN": "7 O at 1.88 to 2.28 Å", "Bader_charge_in_r²SCAN_e": 2.82, "against": "the line of Nb_Hf(+1) in the same crystal", "shift_eV": {"r²SCAN": -0.27, "HSE06": -0.29, "PBEsol": -0.26}, "agreement_between_methods": "The three methods agree on the sign. They span 0.03 eV, or 11% of their mean size.", "parts_in_r²SCAN_eV": {"initial_state": -0.3, "screening": 0.03}, "alignment_and_images_included_in_r²SCAN_eV": -0.24, "reference_sites_in_r²SCAN": [{"neighbours": "7 O at 1.93 to 2.24 Å", "Bader_charge_e": 2.83}]}, {"line": "Sc 2p", "atom": "Sc2", "which": "the defect's own Sc", "neighbours_in_r²SCAN": "7 O at 2.06 to 2.27 Å", "Bader_charge_in_r²SCAN_e": 2.12, "against": "the line of Sc_Hf(-1) in the same crystal", "shift_eV": {"r²SCAN": 0.33, "HSE06": 0.34, "PBEsol": 0.32}, "agreement_between_methods": "The three methods agree on the sign. They span 0.02 eV, or 6% of their mean size.", "parts_in_r²SCAN_eV": {"initial_state": 0.35, "screening": -0.02}, "alignment_and_images_included_in_r²SCAN_eV": 0.2, "reference_sites_in_r²SCAN": [{"neighbours": "7 O at 2.06 to 2.32 Å", "Bader_charge_e": 2.11}]}, {"line": "O 1s", "atom": "O3", "which": "the O whose bonds the defect changes most, or one of several such, which is on or near a site of its own, 1.9 Å from the nearest part of the defect", "neighbours_in_r²SCAN": "1 Nb at 1.88 Å, 1 Sc at 2.16 Å and 1 Hf at 2.19 Å", "Bader_charge_in_r²SCAN_e": -1.19, "against": "the line of O on the same kind of site in the perfect crystal", "shift_eV": {"r²SCAN": 0.34, "HSE06": 0.38, "PBEsol": 0.31}, "shift_from_the_mean_line_of_all_its_sites_eV": {"r²SCAN": 0.1, "HSE06": 0.12, "PBEsol": 0.07}, "agreement_between_methods": "The three methods agree on the sign. They span 0.07 eV, or 20% of their mean size.", "parts_in_r²SCAN_eV": {"initial_state": 0.68, "screening": -0.34}, "alignment_and_images_included_in_r²SCAN_eV": -0.05, "reference_sites_in_r²SCAN": [{"share": 0.5, "neighbours": "4 Hf at 2.14 to 2.25 Å", "Bader_charge_e": -1.35, "shift_from_the_mean_eV": 0.24}, {"is_this_atom's": true, "share": 0.5, "neighbours": "3 Hf at 2.04 to 2.14 Å", "Bader_charge_e": -1.29, "shift_from_the_mean_eV": -0.24}]}], "structure_in_r²SCAN": {"shape": "One Nb lies on a 7-fold site of Hf, with 7 O at 1.88 to 2.28 Å. One Sc lies on a 7-fold site of Hf, with 7 O at 2.06 to 2.27 Å. Those two atoms are 3.88 Å apart.", "largest_force_eV_per_Å": 0.03, "triplet_above_the_closed_shell_at_this_structure_and_k_point_eV": 3.8, "nearest_and_most_shifted_atoms": {"columns": "atom, x, y and z (Å from the defect's middle), Bader charge (e), and initial-state shift (eV; Hf 4f, Nb 3d, O 1s and Sc 2p) from its own site in the perfect crystal, or for one of the defect's own atoms from its reference", "rows": ["Nb1 -1.443 -1.279 0.206 +2.82 -0.30", "Sc2 1.443 1.279 -0.206 +2.12 +0.35", "O3 -0.350 0.100 -0.460 -1.19 +0.68", "O4 0.159 -2.384 0.487 -1.24 +0.52", "O5 0.232 2.768 0.532 -1.29 -0.29", "O6 -2.085 -2.724 -1.121 -1.31 +0.36", "O7 -0.760 -0.689 2.077 -1.26 +0.37", "O8 -2.987 -0.238 1.153 -1.31 +0.37", "O9 0.651 1.922 -2.096 -1.29 -0.17", "O10 2.070 -0.223 1.224 -1.35 -0.23", "O11 3.017 2.401 -1.208 -1.35 -0.23", "O12 -2.605 -0.284 -1.393 -1.32 +0.20", "O13 2.524 -0.304 -1.417 -1.34 -0.18", "O14 2.593 2.337 1.447 -1.35 -0.22", "O15 -2.540 -2.859 1.432 -1.34 +0.04", "Hf16 1.000 -1.734 2.407 +2.65 +0.09"]}, "references": {"Nb_Hf(+1)": "One Nb lies on a 7-fold site of Hf, with 7 O at 1.93 to 2.24 Å.", "Sc_Hf(-1)": "One Sc lies on a 7-fold site of Hf, with 7 O at 2.06 to 2.32 Å."}, "primitive_cell_Å": ["5.1136 0.0000 -0.0068", "0.0000 5.1816 0.0000", "-0.8647 0.0000 5.2237"], "supercell_matrix": [[-1, 2, -1], [1, 2, 1], [2, -1, -1]], "nearest_image_Å": 12.4}, "run_times": ["r²SCAN relaxation in VASP, with core levels and a triplet's single point, 3 runs (144 atoms): 692 to 1,047 s each on 16 vCPUs (AMD EPYC, Intel Xeon).", "r²SCAN relaxation of the perfect cell in VASP, with core levels and Bader charges (144 atoms): 341 s on 16 vCPUs (AMD EPYC).", "r²SCAN single point in VASP, and its Bader charges in critic2, 4 runs (144 atoms): 223 to 274 s each on 16 vCPUs (AMD EPYC, Intel Xeon).", "r²SCAN single points without a core hole and with each, in VASP, from a semilocal warm-up, 4 runs (144 atoms): 610 to 1,168 s each on 16 vCPUs (AMD EPYC, Intel Xeon).", "HSE06 single point without a core hole, in VASP, from a semilocal warm-up, 4 runs (144 atoms): 1,096 to 2,134 s each on 16 vCPUs (AMD EPYC, Intel Xeon).", "HSE06 single point with a core hole, in VASP, from a semilocal warm-up, 7 runs (144 atoms): 1,254 to 2,025 s each on 16 vCPUs (AMD EPYC, Intel Xeon).", "PBEsol single points without a core hole and with each, in VASP, from a semilocal warm-up, 4 runs (144 atoms): 357 to 1,752 s each on 16 vCPUs (AMD EPYC).", "PBEsol single point without a core hole, in VASP, from a semilocal warm-up (144 atoms): 222 s on 16 vCPUs (AMD EPYC)."]}